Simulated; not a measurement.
{"material": "amorphous SiO₂/largely crystalline HfO₂ with an oxide layer of 75% Y and 25% W", "family": "dipole layers between amorphous silica and largely crystalline hafnia", "design": {"dopant": "Y", "codopant": "W", "share": 25}, "added_cations_1e14_per_cm2": {"W": 1.81, "Y": 5.44}, "method": "Learned potentials made this structure. NEP89 quenched the two films, and PET-MAD relaxed them, and then, with every mass set to 25 u, melted the middle of the stack at 5000 K, held it at 3200 K for 4.5 ps, cooled it to 1400 K in 9 ps and then to 100 K, and relaxed it. r²SCAN at 500 eV (PAW, Γ point, dipole correction) then relaxed it for up to 12 steps, towards 0.12 eV/Å. Atoms tagged 0 stayed where the potentials put them, and those tagged 2 moved as one body. The undoped stacks' and crystalline oxides' values were calculated beforehand in the DFT code, with the same PAW files. A threshold shift is the vacuum step of a blank, which is the same stack with a layer of HfO₂, less this stack's.", "check_against_measurements": "This method missed its check: for six elements, differences between mean shifts were 0.32 V off, where 0.25 was allowed and predicting no change gives 0.44. That supports a large change's direction, and not its size. The other quantities are unchecked. No measured shift was compared for W. Measured with Y alone, in other stacks: −0.14 V for 0.1 nm of its oxide, and −0.22 V for 0.7 nm (Zheng et al., IEEE Transactions on Electron Devices, 2022).", "limits": "There is no silicon channel, gate metal or fixed charge, and the layer was put at the interface by hand. The potentials have no explicit long-range electrostatics. PET-MAD's energies favour large dipoles more than r²SCAN's do, so it probably exaggerates differences between layers. The slab's free faces can set its gap. The melt's height is fixed by an assumed volume for each oxide, which the added thickness mostly repeats.", "note": "This is one small glass. Its step scatters from glass to glass by 0.6 to 1.2 V, depending on the layer, so only the mean of many is a prediction. A state's shares are as the DFT code divides it among the atoms, and another division would give other shares.", "zero_of_the_shifts": "The blank only adds HfO₂ to HfO₂, which should shift nothing, yet its vacuum step lies 0.26 ± 0.05 V from that of the stack with no layer, for an unknown cause. So the zero of these shifts is unsure by about that much, and those from the blank were mostly more negative than the measured ones.", "threshold_shift_of_all_cells_V": {"mean": -0.401, "standard_error": 0.072, "cells": 128, "mean_from_the_stack_with_no_layer": -0.137}, "r2SCAN": {"vacuum_step_hafnia_less_silica_eV": -0.742, "slab_gap_eV": 3.206, "highest_filled_state_shares": {"Si": 0.0, "O": 0.95, "Hf": 0.05, "Y": 0.0, "W": 0.0}, "lowest_empty_state_shares": {"Si": 0.0, "O": 0.39, "Hf": 0.03, "Y": 0.03, "W": 0.55}, "threshold_shift_V": -0.506, "largest_force_left_eV_per_angstrom": 0.088, "dopants": {"W": {"effective_coordination_number": 4.44, "oxygen_bond_angstrom": 1.837, "share_of_its_oxygens_on_Si": 0.1, "share_of_its_oxygens_on_Hf": 0.4}, "Y": {"effective_coordination_number": 5.45, "oxygen_bond_angstrom": 2.274, "share_of_its_oxygens_on_Si": 0.4, "share_of_its_oxygens_on_Hf": 0.44}}, "Si_O_Si_bridges": 44, "oxygens_on_one_Si": 8, "O_O_bonds": 0}, "structure_from_the_learned_potentials": {"cell_angstrom": [10.5, 10.5, 29.0], "elements": "Si O O O O O O Si O Si O O Si O Si Si O O O O O O O Si O Si Si Si O Si O O Si O Si O O O Si Si O O O O O O Si Si O O O O O O Si Si O O O O O Si Si O O O O Si O Si O Si Hf O O Hf O O Hf Hf Hf O O Hf O O Hf O O O O O O Hf Hf O O Hf O O O O O O O O Hf O O Hf O O Hf Hf O O Hf O O O O O O Hf O Hf O O O Hf O O O Hf Hf Hf Hf O O O O O Hf Hf Y O Y O Y O O Y O O Y O O O O O W O W O Y O O", "tags": "11101010101011101001100101010110001111101001011000011100110100110100000121111222111222112121221211121112111222122122121122212111121221212121222211111111111111111111111", "positions_angstrom": [[8.959, 3.605, 11.144], [2.519, 10.136, 11.063], [10.156, 6.981, 15.644], [4.388, 4.452, 5.887], [2.457, 7.416, 11.469], [7.135, 4.186, 5.82], [1.966, 2.272, 11.59], [8.097, 5.47, 6.195], [8.879, 2.058, 10.694], [2.338, 1.19, 5.631], [6.511, 1.302, 9.632], [5.652, 2.505, 7.264], [5.407, 7.34, 9.465], [6.829, 6.525, 9.743], [9.252, 3.129, 14.05], [0.326, 8.301, 8.256], [8.329, 10.1, 10.767], [5.387, 7.601, 7.864], [7.51, 8.94, 6.798], [6.908, 1.295, 12.259], [3.026, 4.842, 13.991], [2.685, 3.723, 7.599], [7.8, 0.941, 7.388], [1.384, 3.536, 10.73], [9.202, 10.196, 5.242], [5.399, 1.662, 12.993], [0.176, 9.542, 5.574], [3.332, 6.093, 11.025], [9.549, 5.746, 5.494], [3.023, 1.168, 10.982], [8.444, 7.72, 11.657], [5.148, 8.707, 5.602], [6.307, 1.23, 8.036], [0.181, 9.492, 7.188], [1.739, 8.746, 10.809], [5.605, 5.593, 14.448], [9.512, 8.279, 9.212], [4.083, 6.396, 9.641], [7.341, 5.222, 8.933], [5.132, 10.328, 5.859], [8.568, 3.723, 12.705], [1.743, 5.409, 5.659], [5.978, 4.854, 8.1], [2.43, 4.768, 10.816], [0.517, 6.892, 7.466], [3.304, 1.664, 9.433], [4.54, 4.773, 13.517], [0.481, 6.482, 5.892], [0.49, 7.967, 5.106], [2.345, 2.781, 5.173], [3.814, 0.568, 5.313], [5.465, 8.338, 10.72], [1.624, 8.518, 9.203], [10.471, 4.16, 11.166], [2.765, 4.144, 6.029], [6.256, 7.944, 6.534], [7.922, 4.337, 10.155], [4.564, 5.746, 12.11], [8.501, 5.274, 7.77], [4.356, 1.19, 11.865], [6.557, 0.323, 5.196], [7.849, 10.387, 6.127], [7.633, 1.036, 10.782], [0.238, 8.962, 11.4], [1.267, 0.123, 5.001], [1.059, 2.886, 9.269], [5.297, 0.058, 7.484], [2.272, 2.344, 8.344], [1.971, 1.234, 7.214], [5.749, 4.013, 6.71], [7.004, 6.656, 5.915], [9.24, 8.734, 10.76], [9.754, 2.262, 23.563], [4.17, 9.578, 17.886], [6.752, 3.992, 20.404], [0.515, 5.764, 19.902], [7.589, 7.28, 16.456], [3.356, 4.01, 23.99], [1.913, 7.509, 22.468], [4.504, 5.759, 23.556], [2.83, 3.938, 18.451], [6.784, 9.267, 18.272], [1.866, 5.889, 18.418], [9.752, 5.761, 23.572], [5.754, 5.76, 21.971], [5.796, 0.508, 23.938], [0.092, 2.458, 19.924], [1.702, 3.978, 20.32], [8.604, 7.512, 23.999], [4.448, 7.492, 19.644], [8.607, 0.518, 23.998], [1.66, 0.338, 20.259], [8.605, 4.01, 23.993], [4.503, 9.256, 23.562], [0.369, 9.173, 19.847], [0.503, 9.254, 21.987], [6.924, 0.457, 20.249], [5.893, 5.723, 16.504], [9.478, 9.282, 14.792], [0.547, 4.012, 23.936], [6.963, 7.633, 20.338], [10.301, 4.042, 14.846], [9.757, 4.183, 19.585], [3.031, 9.258, 22.174], [9.428, 9.251, 18.026], [8.23, 6.375, 13.791], [3.326, 7.453, 17.831], [8.283, 2.262, 22.174], [0.547, 0.511, 23.936], [7.169, 7.511, 22.465], [9.634, 0.641, 19.8], [3.356, 7.509, 23.989], [9.754, 9.26, 23.574], [5.542, 5.623, 19.9], [8.282, 9.263, 22.187], [3.028, 5.759, 22.173], [8.134, 0.448, 18.445], [0.51, 2.26, 21.981], [4.299, 4.041, 19.972], [4.339, 0.482, 20.071], [0.502, 5.764, 21.985], [3.034, 2.258, 22.18], [5.797, 4.016, 23.937], [5.453, 2.3, 19.874], [3.356, 0.507, 23.993], [5.432, 9.312, 19.861], [4.309, 5.448, 17.806], [6.813, 5.958, 18.38], [1.784, 0.423, 16.559], [7.17, 0.512, 22.47], [1.525, 7.557, 20.47], [8.281, 5.762, 22.184], [5.796, 7.506, 23.932], [7.983, 7.602, 18.593], [7.167, 4.012, 22.465], [2.78, 0.522, 18.515], [4.502, 2.259, 23.569], [1.715, 8.98, 18.369], [5.756, 2.266, 21.986], [1.385, 2.259, 18.43], [0.546, 7.511, 23.946], [5.757, 9.255, 21.98], [1.918, 4.009, 22.464], [1.919, 0.508, 22.466], [6.53, 7.317, 12.371], [5.733, 3.552, 16.407], [5.592, 9.619, 16.142], [8.076, 4.499, 16.785], [1.483, 5.52, 15.302], [4.958, 7.513, 16.505], [9.667, 7.274, 19.588], [0.698, 9.016, 16.385], [2.042, 3.9, 16.56], [9.179, 2.004, 17.356], [0.636, 2.257, 16.252], [9.887, 1.631, 14.11], [7.819, 2.697, 14.836], [5.143, 3.264, 13.206], [6.994, 8.722, 14.258], [6.842, 2.176, 18.36], [8.581, 7.619, 14.954], [2.244, 7.505, 16.108], [7.392, 2.913, 16.671], [3.975, 2.193, 18.284], [7.976, 0.38, 14.267], [5.525, 0.734, 14.303], [7.308, 0.522, 16.375]]}, "structure_after_r2SCAN": {"cell_angstrom": [10.5, 10.5, 29.0], "elements": "Si O O O O O O Si O Si O O Si O Si Si O O O O O O O Si O Si Si Si O Si O O Si O Si O O O Si Si O O O O O O Si Si O O O O O O Si Si O O O O O Si Si O O O O Si O Si O Si Hf O O Hf O O Hf Hf Hf O O Hf O O Hf O O O O O O Hf Hf O O Hf O O O O O O O O Hf O O Hf O O Hf Hf O O Hf O O O O O O Hf O Hf O O O Hf O O O Hf Hf Hf Hf O O O O O Hf Hf Y O Y O Y O O Y O O Y O O O O O W O W O Y O O", "tags": "11101010101011101001100101010110001111101001011000011100110100110100000121111222111222112121221211121112111222122122121122212111121221212121222211111111111111111111111", "positions_angstrom": [[8.872, 3.561, 11.123], [2.41, 10.148, 11.072], [9.858, 6.916, 15.674], [4.388, 4.452, 5.887], [2.398, 7.41, 11.447], [7.135, 4.186, 5.82], [1.887, 2.274, 11.565], [8.097, 5.47, 6.195], [8.82, 2.006, 10.708], [2.338, 1.19, 5.631], [6.473, 1.282, 9.63], [5.652, 2.505, 7.264], [5.342, 7.312, 9.448], [6.759, 6.491, 9.762], [8.983, 3.106, 14.002], [0.326, 8.301, 8.256], [8.256, 10.06, 10.783], [5.387, 7.601, 7.864], [7.51, 8.94, 6.798], [6.796, 1.29, 12.241], [2.859, 4.866, 13.936], [2.685, 3.723, 7.599], [7.8, 0.941, 7.388], [1.299, 3.525, 10.692], [9.202, 10.196, 5.242], [5.276, 1.671, 12.955], [0.176, 9.542, 5.574], [3.238, 6.082, 10.958], [9.549, 5.746, 5.494], [2.938, 1.163, 10.965], [8.354, 7.671, 11.614], [5.148, 8.707, 5.602], [6.307, 1.23, 8.036], [0.181, 9.492, 7.188], [1.672, 8.741, 10.811], [5.437, 5.603, 14.363], [9.495, 8.276, 9.196], [4.004, 6.381, 9.578], [7.329, 5.228, 8.925], [5.132, 10.328, 5.859], [8.366, 3.722, 12.64], [1.743, 5.409, 5.659], [5.978, 4.854, 8.1], [2.311, 4.78, 10.74], [0.517, 6.892, 7.466], [3.275, 1.66, 9.433], [4.371, 4.769, 13.457], [0.481, 6.482, 5.892], [0.49, 7.967, 5.106], [2.345, 2.781, 5.173], [3.814, 0.568, 5.313], [5.364, 8.316, 10.691], [1.61, 8.527, 9.203], [10.383, 4.105, 11.166], [2.765, 4.144, 6.029], [6.256, 7.944, 6.534], [7.881, 4.283, 10.094], [4.447, 5.7, 12.035], [8.501, 5.274, 7.77], [4.27, 1.17, 11.825], [6.557, 0.323, 5.196], [7.849, 10.387, 6.127], [7.566, 0.997, 10.798], [0.17, 8.912, 11.401], [1.267, 0.123, 5.001], [1.015, 2.867, 9.227], [5.297, 0.058, 7.484], [2.272, 2.344, 8.344], [1.971, 1.234, 7.214], [5.749, 4.013, 6.71], [7.004, 6.656, 5.915], [9.175, 8.694, 10.751], [9.279, 2.224, 23.442], [3.808, 9.541, 17.783], [6.317, 3.954, 20.27], [0.096, 5.714, 19.769], [7.259, 7.219, 16.377], [2.881, 3.973, 23.869], [1.438, 7.472, 22.347], [4.029, 5.721, 23.435], [2.439, 3.901, 18.346], [6.398, 9.229, 18.153], [1.448, 5.836, 18.253], [9.277, 5.723, 23.451], [5.279, 5.722, 21.85], [5.321, 0.471, 23.816], [-0.313, 2.42, 19.788], [1.272, 3.948, 20.198], [8.129, 7.474, 23.877], [4.032, 7.457, 19.541], [8.132, 0.48, 23.877], [1.226, 0.308, 20.132], [8.13, 3.972, 23.872], [4.027, 9.219, 23.441], [-0.036, 9.123, 19.722], [0.028, 9.217, 21.865], [6.483, 0.414, 20.13], [5.549, 5.689, 16.436], [9.22, 9.212, 14.722], [0.072, 3.975, 23.815], [6.535, 7.617, 20.224], [10.018, 4.027, 14.799], [9.342, 4.135, 19.455], [2.556, 9.22, 22.053], [9.06, 9.215, 17.96], [8.04, 6.314, 13.737], [2.96, 7.415, 17.728], [7.808, 2.224, 22.053], [0.072, 0.473, 23.815], [6.694, 7.474, 22.344], [9.215, 0.615, 19.722], [2.88, 7.471, 23.868], [9.279, 9.223, 23.452], [5.111, 5.578, 19.788], [7.807, 9.226, 22.066], [2.553, 5.722, 22.052], [7.753, 0.406, 18.361], [0.035, 2.222, 21.86], [3.869, 4.005, 19.867], [3.909, 0.443, 19.971], [0.027, 5.726, 21.863], [2.559, 2.22, 22.058], [5.321, 3.978, 23.816], [5.047, 2.264, 19.75], [2.881, 0.47, 23.872], [5.017, 9.282, 19.738], [3.926, 5.414, 17.702], [6.419, 5.926, 18.296], [1.459, 0.383, 16.463], [6.695, 0.474, 22.349], [1.1, 7.505, 20.339], [7.806, 5.725, 22.062], [5.32, 7.468, 23.811], [7.579, 7.563, 18.508], [6.692, 3.975, 22.343], [2.399, 0.489, 18.426], [4.027, 2.222, 23.448], [1.356, 8.931, 18.268], [5.281, 2.228, 21.865], [1.024, 2.226, 18.316], [0.071, 7.474, 23.825], [5.282, 9.218, 21.858], [1.443, 3.971, 22.343], [1.444, 0.47, 22.344], [6.412, 7.269, 12.327], [5.432, 3.536, 16.305], [5.282, 9.565, 16.066], [7.778, 4.478, 16.756], [1.231, 5.473, 15.236], [4.625, 7.479, 16.424], [9.25, 7.216, 19.486], [0.403, 8.983, 16.277], [1.771, 3.812, 16.419], [8.841, 1.976, 17.284], [0.336, 2.208, 16.147], [9.622, 1.607, 14.046], [7.553, 2.684, 14.772], [4.987, 3.264, 13.154], [6.756, 8.652, 14.182], [6.479, 2.133, 18.259], [8.324, 7.549, 14.924], [1.941, 7.487, 15.978], [7.096, 2.899, 16.609], [3.607, 2.155, 18.175], [7.733, 0.323, 14.24], [5.349, 0.721, 14.244], [7.016, 0.463, 16.305]]}, "run_times": ["melt and quench of 2 cells with the learned potential PET-MAD, 64 runs (167 atoms): 2,083 to 6,681 s each on 4 vCPUs (AMD EPYC, Intel Xeon).", "r²SCAN relaxation, 128 runs (167 atoms): 107 to 625 s each on 16 vCPUs (AMD EPYC, Intel Xeon).", "HSE06 single point, 4 runs (167 atoms): 434 to 575 s each on 16 vCPUs (AMD EPYC)."]}